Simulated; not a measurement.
{"formula": "CaPd2Ge", "space_group": "Pnma", "property": "optical response and colour of a metal", "method": {"name": "r²SCAN", "program": "dft", "known_error": "In our tests on 21 metals, its reflectance near 633 nm missed the measured one by 4 percentage points in the median, but by 19 to 28 in copper, TiN and AuAl₂, and in an earlier test by 38 in VN."}, "notes": ["The spectrum is that of independent particles, without local fields or spin–orbit coupling. The free electrons' damping isn't calculated, but taken as 0.1 eV. The transitions between bands are smeared by 0.1 eV, and their lifetimes, which would smooth peaks and dips, are left out.", "A reflectance is a flat surface's at normal incidence, and the colour is that of its mirror reflection in daylight. They and ε are means over polarisations. The film is free-standing and has that mean ε, and the sunlight is AM1.5G. The sphere is far smaller than the wavelength, and a value for a range is a mean over photon energy. The dip is the lowest clear local minimum from 390 to 750 nm, and its place is only rough.", "The lowest plasmon is taken as the first energy at which ε₁ rises through zero with an ε₂ under 2, or under 5 if that zero is sharp. The strongest peak of energy loss can lie far higher. Over 8 eV ε₁ often grazes zero, so the plasmon can be many eV wide, and another zero could have counted. Its energy hasn't been tested against measurement."], "values": {"unscreened_plasma_energy_of_free_electrons_eV": 3.69, "least_unscreened_plasma_energy_over_polarisations_eV": 3.31, "polarisation_of_plasmon_and_onset": "along b", "lowest_plasmon_eV": 12.63, "interband_onset_eV": null, "reflectance_percent": {"450 nm": 46, "550 nm": 52, "633 nm": 48, "650 nm": 48}, "permittivity_at_633_nm": {"ε1": 2.9, "ε2": 15}, "dip_in_reflectance": {"wavelength_nm": 650, "reflectance_percent": 48}, "interband_ε2": {"0.5 eV": 50, "0.75 eV": 36, "1 eV": 23, "1.25 eV": 17, "1.5 eV": 16, "2 eV": 16, "3 eV": 10, "5 eV": 5.0}, "colour_CIELAB": {"L*": 76, "a*": -3, "b*": 4, "C*": 5}, "sunlight_absorbed_by_an_opaque_piece_percent": 47, "daylight_through_a_10_nm_film_percent": 28, "width_of_hyperbolic_range_eV": 0.0, "absorption_of_a_small_sphere_in_water_um2_per_um3": {"400 to 700 nm": 19, "700 to 1350 nm": 7.6}, "mean_interband_ε2_from_800_to_2500_nm": 27}, "structure": {"cell": {"a": 7.537, "b": 7.019, "c": 5.576}, "sites": [["Ca", "4c", 0.0247, 0.25, 0.1326], ["Pd", "8d", 0.1693, 0.0539, 0.6009], ["Ge", "4c", 0.3741, 0.25, 0.8674]], "relaxed_in": "r²SCAN", "starting_structure": "a calculated one, made by putting other elements into a structure from the Materials Project or the Crystallography Open Database and relaxing it with the learned potential PET-OMat"}, "ground_state": {"method": "r²SCAN", "program": "dft", "energy_above_hull_meV_per_atom": 0, "magnetic_order": "none"}, "notes_on_the_results": {"notes": ["The free electrons' plasma energy is 3.69 eV (3.3 along a, 4.3 along b and 3.4 along c). The plasmon is given for light polarised along b, where the crystal conducts best. That polarisation's ε₁ first rises through zero at 5.72 eV, but with an ε₂ of 3.3 that is too damped to count as a plasmon. With such a loss a zero counts only if its width is under a fifth of its energy, and this one's width is 2.57 eV. The lowest zero that is sharp, or has little loss, is the plasmon at 12.63 eV.", "For light polarised along b, the ε₂ of the transitions between bands is already over 1 at 0.3 eV, the lowest energy that is looked at, so no onset is given. A clear window, in which it stays under 1 just above the plasmon, is looked for only where the plasmon lies under 5 eV.", "At 633 nm, by axis, ε is 7.9 + 17i along a, −2.5 + 15i along b and 3.2 + 14i along c. Depending on the polarisation, it reflects 46% along a, 53% along b and 45% along c, a contrast of 8 points.", "The absorption of a small sphere of it in water has no strong, clear peak between 0.5 and 5 eV, but rises to 78 μm² per μm³ by 5 eV. The sphere's plasmon needs ε₁ near −3.5 and a small ε₂.", "From 4.01 eV to 7.20 eV, ε₁ is negative for one polarisation and positive for another, and that is the widest of several such stretches. But to count as hyperbolic it has to be larger in size than ε₂ in both, and no such range is 0.05 eV wide. Within that stretch it comes nearest at 5.25 eV, where ε is 0.06 + 5.6i along a, −0.81 + 4.0i along b and 0.97 + 4.7i along c."]}, "run_times": {"this_property": ["r²SCAN single point with independent-particle optics (16 atoms, 210 k-points, 105-point k-mesh for the optics, 268 bands, k·p interpolation between the k-points): 3.5 min on 4 vCPUs (AMD EPYC)."]}}